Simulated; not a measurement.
{"formula": "BaMg3TiN4", "space_group": "Cm", "property": "band gap", "method": {"name": "HSE06, without phonons or spin–orbit coupling, but for the values that name the coupling", "program": "dft", "known_error": "In our tests on 150 semiconductors to which it gave 1 to 4 eV, HSE06 missed the measured gap by 0.3 eV on average, and was up to about 1 eV too narrow in ionic ones."}, "notes": ["HSE06's band edges were sought on its k-mesh, at points where the ground state's bands lie at or near their edges, and where its own levels pointed to a narrower gap. So a place that symmetry doesn't fix is usually taken from those bands, and is only rough.", "Coordinates of k are in the reciprocal axes of the conventional cell."], "values": {"band_gap_eV": 3.33, "gap_type": "indirect", "valence_top_at": "near k = (0, 0.18, 0)", "conduction_bottom_at": "near k = (0.8, 0, −0.03)", "least_direct_gap_eV": 3.63, "least_direct_gap_at": "zone-boundary point k = (0.5, 0.5, 0)", "band_gap_with_spin_orbit_eV": 3.32}, "structure": {"cell": {"a": 11.807, "b": 3.516, "c": 8.434, "beta": 134.28}, "sites": [["Ba", "2a", 0, 0, 0], ["Mg", "2a", 0.1848, 0, 0.5553], ["Mg", "2a", 0.3748, 0, 0.1948], ["Mg", "2a", 0.651, 0, 0.8303], ["Ti", "2a", 0.8204, 0, 0.4572], ["N", "2a", 0.2541, 0, 0.8546], ["N", "2a", 0.4044, 0, 0.6183], ["N", "2a", 0.62, 0, 0.3696], ["N", "2a", 0.7781, 0, 0.1967]], "relaxed_in": "r²SCAN", "starting_structure": "a calculated one, made by putting other elements into a structure from the Materials Project or the Crystallography Open Database and relaxing it with the learned potential PET-OMat"}, "ground_state": {"method": "r²SCAN", "program": "dft", "energy_above_hull_meV_per_atom": 0, "band_gap_eV": 2.65, "magnetic_order": "none"}, "notes_on_the_results": {"notes": ["The gap with spin–orbit coupling is HSE06's, less the 0.01 eV that the coupling takes from the gap in r²SCAN on this structure."]}, "run_times": {"this_property": ["HSE06 single point with band energies (9 atoms, 81 k-points, bands at 10 k-points): 20 s on 16 vCPUs (AMD EPYC).", "r²SCAN+SOC single point with band energies (9 atoms, 81 k-points, with a search for the band edges over many further k-points): 19 s on 16 vCPUs (AMD EPYC).", "Together these used 10 vCPU-minutes.", "Of these, the runs added for a study of the band edges with spin–orbit coupling (methods run: r²SCAN+SOC) used 5.1 vCPU-minutes.", "A calculation may also rest on runs that weren't added for it."]}}